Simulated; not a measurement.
{"formula": "C6H8Mn3O10P2", "space_group": "P2_1/c", "property": "electric field gradients and quadrupole couplings", "method": {"name": "r²SCAN+rVV10", "program": "dft", "known_error": "In our tests on 74 crystals, none a known magnet or with a U, 83 quadrupole couplings lay typically 10% from the measured ones, but small ones can be far off, and in four salts with nearly degenerate d orbitals Fe's Mössbauer splittings were mostly 1.6 to 3 times too large."}, "notes": ["The gradients are for atoms at rest. Vzz is the tensor's principal value of largest size. A coupling is the size of eQVzz/h, for the isotope's tabulated quadrupole moment Q (Stone, IAEA, INDC(NDS)-0833, 2021). A site's number counts its element's sites in the structure's order.", "The gradients are those of the magnetic state, whose order, uneven filling of the orbitals or slight distortion can give a site a gradient or an asymmetry that the structure's symmetry forbids. Where it makes a site's atoms differ, the largest is given. An NQR line leaves out the hyperfine field of that order, which would split it.", "Our tests had no ²H. Where water or a CH₃, NH₃ or NH₄ group turns, a measured coupling is an average, and can be far smaller.", "The remaining notes are on the crystal's structure and ground state.", "Without a U, the gap in r²SCAN+rVV10 of a compound with moments on an open d shell can be several times too narrow.", "r²SCAN+rVV10 can choose the wrong magnetic order, or give one to a crystal that really has none."], "caution": "Some of these results are doubtful; see the notes after them.", "structure": {"cell": {"a": 8.133, "b": 9.31, "c": 9.141, "beta": 104.23}, "sites": [["Mn", "2a", 0, 0, 0], ["Mn", "4e", 0.0732, 0.1345, 0.6126], ["H", "4e", 0.3623, 0.7129, 0.6476], ["H", "4e", 0.3675, 0.6523, 0.8298], ["H", "4e", 0.421, 0.5903, 0.4274], ["H", "4e", 0.4356, 0.5352, 0.2493], ["C", "4e", 0.3412, 0.7464, 0.7561], ["C", "4e", 0.3577, 0.1612, 0.1327], ["C", "4e", 0.4541, 0.6282, 0.3247], ["P", "4e", 0.1207, 0.7132, 0.2301], ["O", "4e", 0.0128, 0.6512, 0.6813], ["O", "4e", 0.0719, 0.5924, 0.1113], ["O", "4e", 0.0879, 0.6724, 0.3829], ["O", "4e", 0.26, 0.0575, 0.0909], ["O", "4e", 0.3113, 0.2089, 0.6412]], "relaxed_in": "r²SCAN+rVV10", "starting_structure": "a measured one from the Crystallography Open Database"}, "values": {"sites": {"Mn1": {"Vzz_1e21_V_per_m2": -1.13, "asymmetry": 0.93, "Vzz_axis": "at 34° to its shortest bond (to O)", "isotope": "55Mn", "quadrupole_coupling_size_MHz": 8.99, "highest_NQR_line_MHz": 2.4}, "Mn2": {"Vzz_1e21_V_per_m2": -2.87, "asymmetry": 0.75, "Vzz_axis": "at 22° to its shortest bond (to O)", "isotope": "55Mn", "quadrupole_coupling_size_MHz": 22.9, "highest_NQR_line_MHz": 6.31}, "H1": {"Vzz_1e21_V_per_m2": 2.77, "asymmetry": 0.02, "isotope": "2H", "quadrupole_coupling_size_MHz": 0.192, "highest_NQR_line_MHz": 0.145}, "H2": {"Vzz_1e21_V_per_m2": 2.78, "asymmetry": 0.02, "isotope": "2H", "quadrupole_coupling_size_MHz": 0.192, "highest_NQR_line_MHz": 0.145}, "H3": {"Vzz_1e21_V_per_m2": 2.63, "asymmetry": 0.05, "isotope": "2H", "quadrupole_coupling_size_MHz": 0.182, "highest_NQR_line_MHz": 0.138}, "H4": {"Vzz_1e21_V_per_m2": 2.67, "asymmetry": 0.05, "isotope": "2H", "quadrupole_coupling_size_MHz": 0.185, "highest_NQR_line_MHz": 0.141}, "C1": {"Vzz_1e21_V_per_m2": 0.53, "asymmetry": 0.68}, "C2": {"Vzz_1e21_V_per_m2": 3.95, "asymmetry": 0.5}, "C3": {"Vzz_1e21_V_per_m2": 0.98, "asymmetry": 0.57}, "P": {"Vzz_1e21_V_per_m2": -3.55, "asymmetry": 0.06}, "O1": {"Vzz_1e21_V_per_m2": 7.55, "asymmetry": 0.51, "isotope": "17O", "quadrupole_coupling_size_MHz": 4.67, "highest_NQR_line_MHz": 1.34}, "O2": {"Vzz_1e21_V_per_m2": 8.33, "asymmetry": 0.53, "isotope": "17O", "quadrupole_coupling_size_MHz": 5.16, "highest_NQR_line_MHz": 1.47}, "O3": {"Vzz_1e21_V_per_m2": 7.76, "asymmetry": 0.37, "isotope": "17O", "quadrupole_coupling_size_MHz": 4.81, "highest_NQR_line_MHz": 1.4}, "O4": {"Vzz_1e21_V_per_m2": -12.9, "asymmetry": 0.59, "isotope": "17O", "quadrupole_coupling_size_MHz": 8.0, "highest_NQR_line_MHz": 2.27}, "O5": {"Vzz_1e21_V_per_m2": -11.5, "asymmetry": 0.86, "isotope": "17O", "quadrupole_coupling_size_MHz": 7.13, "highest_NQR_line_MHz": 1.93}}}, "ground_state": {"method": "r²SCAN+rVV10", "program": "dft", "energy_above_hull_meV_per_atom": 125, "magnetic_order": "ferrimagnetic", "kind_of_order_is_decided_in_this_method": false}, "notes_on_the_results": {"notes": ["By Löwdin's projections, Mn1's d orbitals hold 5.22 electrons, and dxy + dx²−y² − (dxz + dyz)/2 − dz² is −0.02, with z along the axis of Vzz; Mn2's d orbitals hold 5.25 electrons, and dxy + dx²−y² − (dxz + dyz)/2 − dz² is −0.01, with z along the axis of Vzz. These counts move charge from anions to cations, so they compare only between sites with like neighbours, and to about 0.03 electron. A positive imbalance makes Vzz more positive, but uneven p orbitals, which aren't counted, often outweigh it.", "Where the asymmetry is near 1, Vzz's sign and axis say little.", "The remaining notes are on the crystal's structure and ground state.", "The magnetic order is undecided, since the lowest states are too close to rank with confidence.", "The gap depends on the order: in r²SCAN+rVV10 and on the same k-points, another state, with opposed spins and no net moment, has a gap that is 0.10 eV wider."]}, "run_times": {"this_property": ["r²SCAN+rVV10 single point with electric field gradients (58 atoms, 72 k-points, spin-polarised): 1.8 min on 16 vCPUs (AMD EPYC).", "r²SCAN+rVV10 single point (58 atoms, 72 k-points, spin-polarised): 2.8 min on 16 vCPUs (AMD EPYC).", "Together these used 73 vCPU-minutes."]}}